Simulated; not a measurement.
{"formula": "Yb(H2PO2)3", "space_group": "C2/m", "property": "a calculation that gave no result", "of": {"calculation": "the dielectric response"}, "method": {"name": "the dielectric response, for the crystal as relaxed in r²SCAN+rVV10", "program": "dft"}, "notes": ["Perturbation theory here doesn't take r²SCAN+rVV10 with spin. So this calculation moves atoms for the vibrations and the Born charges, and takes the electronic permittivity from HSE06, or failing that from PBEsol. It also repeats the whole in PBEsol, for comparison.", "The remaining notes are on the crystal's structure and ground state.", "r²SCAN binds trivalent Yb too weakly, by about 0.6 eV for each Yb atom beyond its usual error, and divalent YbCl₂ by 0.4, in our tests against measurement. It also puts Yb's filled 4f levels too high, which narrows the gap of a compound of divalent Yb or closes it.", "Beside the open 4f shell of trivalent Ce, Eu or Yb, the gap in r²SCAN+rVV10 usually opens at the 4f levels, and was 4 to 8 times too narrow in our tests on five oxides.", "With spin–orbit coupling a gap in r²SCAN+rVV10 is usually too narrow, so it needn't be nearer the real one than the gap without.", "r²SCAN+rVV10 can choose the wrong magnetic order, or give one to a crystal that really has none."], "caution": "The crystal's structure or ground state is in some doubt; see the notes after the results.", "structure": {"cell": {"a": 13.628, "b": 5.692, "c": 11.807, "beta": 121.99}, "sites": [["Yb", "2a", 0, 0, 0], ["Yb", "2c", 0, 0, 0.5], ["H", "4i", 0.2021, 0, 0.3856], ["H", "4i", 0.2839, 0, 0.2639], ["H", "4i", 0.3297, 0, 0.648], ["H", "4i", 0.4771, 0, 0.2222], ["H", "8j", 0.237, 0.1954, 0.8724], ["P", "4i", 0.1672, 0, 0.8545], ["P", "4i", 0.3098, 0, 0.3963], ["P", "4i", 0.4212, 0, 0.7821], ["O", "4i", 0.0622, 0, 0.7139], ["O", "4i", 0.1434, 0, 0.9662], ["O", "8j", 0.0847, 0.2745, 0.154], ["O", "8j", 0.1281, 0.2735, 0.5369]], "relaxed_in": "r²SCAN+rVV10", "starting_structure": "a measured one from the Crystallography Open Database"}, "ground_state": {"method": "r²SCAN+rVV10", "program": "dft", "energy_above_hull_meV_per_atom": 62, "magnetic_order": "ferromagnetic", "kind_of_order_is_decided_in_this_method": false}, "notes_on_the_results": {"notes": ["The electrons did not reach self-consistency.", "The remaining notes are on the crystal's structure and ground state.", "Its volume ends 5% smaller than in the measured structure from which it began. The calculation leaves out thermal and zero-point expansion.", "The magnetic order is undecided, since the lowest states are too close to rank with confidence."]}, "run_times": {"this_calculation": ["r²SCAN+rVV10 single point with Berry-phase polarisation, 40 runs (32 atoms, 7×7×7 k-mesh, spin-polarised): 5.6 to 33 min each on 16 vCPUs, summing to 13 h.", "r²SCAN+rVV10 single point with Berry-phase polarisation, with its SCF unconverged, 2 runs (32 atoms, 7×7×7 k-mesh, spin-polarised): 21 to 62 min each on 16 vCPUs (Intel Xeon).", "Together these used 233 vCPU-hours."]}}